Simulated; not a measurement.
{"formula": "Li3Pm2DyS6", "space_group": "C2/m", "property": "refractive index and optical absorption", "method": {"name": "r²SCAN by independent particles, moved to HSE06's gap, without excitons, local fields, phonons or spin–orbit coupling", "program": "our DFT code", "known_error": "We have no test with 4f electrons held in the core, and in our tests on 54 other crystals with direct gaps over 1.2 eV, it missed the refractive index measured below the gap by 3% on average."}, "notes": ["The 4f electrons of Pm and Dy are held in the core, so every transition from or to them is missing, and the real crystal can absorb light below these onsets.", "The onsets share the error of HSE06's gap. In our tests on six semiconductors with 4f electrons in the core, HSE06's gap was narrower than the measured one, mostly an edge of absorption, by 0.35 eV on average and by up to 0.6.", "Coordinates of k are in the reciprocal axes of the conventional cell.", "The remaining notes are on the crystal's structure and ground state.", "Pm and Dy are calculated as trivalent, with their 4f electrons held in the core, so those moments and levels are left out. Their PAW files are pslibrary's, regenerated with an added f projector that was set by agreement with VASP.", "The gap in r²SCAN is usually too narrow, but the 4f levels that are left out, above all Pr's and Tb's, can really lie inside a wide gap, and make the real one narrower still."], "values": {"refractive_index_at_long_wavelengths": 2.34, "electronic_permittivity": 5.48, "refractive_index_at_589_nm": 2.47, "refractive_index_at_589_nm_by_polarisation": {"perpendicular to the ab plane": 2.39, "along a": 2.51, "along b": 2.51}, "birefringence_at_long_wavelengths": 0.101, "birefringence_at_589_nm": 0.121, "abbe_number": 14, "onset_of_direct_absorption_at_1_per_μm_eV": 3.62, "onset_above_band_gap_eV": 0.91, "onset_of_direct_absorption_at_10_per_μm_eV": 3.7, "direct_absorption_at_589_nm_per_μm": 0, "efficiency_of_an_ideal_solar_cell_0.5_μm_thick_by_direct_absorption_percent": 0.7}, "structure": {"cell": {"a": 6.903, "b": 11.97, "c": 6.608, "beta": 110.23}, "sites": [["Li", "2a", 0, 0, 0], ["Li", "4g", 0, 0.3397, 0], ["Pm", "4h", 0, 0.1672, 0.5], ["Dy", "2d", 0, 0.5, 0.5], ["S", "4i", 0.2574, 0, 0.7519], ["S", "8j", 0.2467, 0.3373, 0.7532]], "relaxed_in": "r²SCAN", "starting_structure": "a calculated one from the Alexandria database"}, "ground_state": {"method": "r²SCAN", "program": "our DFT code", "energy_above_hull_meV_per_atom": 5, "magnetic_order_without_4f_moments": "none"}, "notes_on_the_results": {"notes": ["Every transition is moved up by 0.55 eV, which makes the least direct gap 3.19 eV, as in HSE06. The band gap in HSE06 is 2.72 eV, and without phonons nothing is absorbed between the two.", "The transition across r²SCAN's least direct gap, at the zone-boundary point k = (0.5, 0.5, −0.5), is forbidden or nearly so: its Kane energy 2|p|²/m is under 0.01 eV. The first transition at that point whose mean Kane energy is 1 eV or more lies 0.46 eV higher.", "Direct absorption that is under 1 per μm, but can still matter in a thick piece, begins at the least direct gap of 3.19 eV.", "The polarisations' onsets lie close together: their spread, from where one reaches 1 per μm to where all do, is 0.03 eV.", "Up to 10 eV, the mean ε₂, smoothed by 0.1 eV, has peaks of 8.6 at 4.4 eV and 11 at 7.0 eV.", "Sunlight (AM1.5G) offers 3.8 mA/cm² above the band gap of 2.72 eV, of which a film 500 nm thick on a mirror, with no reflection at its front, absorbs 0.3 by direct transitions. With only the radiative loss of a perfect absorber with that gap, a film's efficiency would be 0.7%. With so indirect a gap a real film also absorbs with a phonon's help, as silicon does, and could be far more efficient."]}, "run_times": {"this_property": ["Our DFT code, HSE06 single point with band energies (12 atoms, 36 k-points, bands at 3 k-points): 2.0 min on 16 vCPUs (Intel Xeon).", "Our DFT code, r²SCAN single point with independent-particle optics (12 atoms, 80 k-points, 103 bands, k·p interpolation between the k-points): 2.0 min on 4 vCPUs (Intel Xeon).", "Our DFT code, r²SCAN single point with independent-particle optics (12 atoms, 80 k-points, 1 k-point for the optics, 38 empty bands): 32 s on 4 vCPUs (Intel Xeon).", "Together these used 43 vCPU-minutes."]}}